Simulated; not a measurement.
{"material": "amorphous SiO₂/largely crystalline HfO₂ with an oxide layer of 75% Zr and 25% Lu", "family": "dipole layers between amorphous silica and largely crystalline hafnia", "design": {"dopant": "Zr", "codopant": "Lu", "share": 25}, "added_cations_1e14_per_cm2": {"Lu": 1.81, "Zr": 5.44}, "method": "Learned potentials made this structure. NEP89 quenched the two films, and PET-MAD relaxed them, and then, with every mass set to 25 u, melted the middle of the stack at 5000 K, held it at 3200 K for 4.5 ps, cooled it to 1400 K in 9 ps and then to 100 K, and relaxed it. r²SCAN at 500 eV (PAW, Γ point, dipole correction) then relaxed it for up to 12 steps, towards 0.12 eV/Å. Atoms tagged 0 stayed where the potentials put them, and those tagged 2 moved as one body. The undoped stacks' and crystalline oxides' values were calculated beforehand in the DFT code, with the same PAW files. A threshold shift is the vacuum step of a blank, which is the same stack with a layer of HfO₂, less this stack's.", "check_against_measurements": "This method missed its check: for six elements, differences between mean shifts were 0.32 V off, where 0.25 was allowed and predicting no change gives 0.44. That supports a large change's direction, and not its size. The other quantities are unchecked. No measured shift was compared for Lu. No measured shift was compared for Zr.", "limits": "There is no silicon channel, gate metal or fixed charge, and the layer was put at the interface by hand. The potentials have no explicit long-range electrostatics. PET-MAD's energies favour large dipoles more than r²SCAN's do, so it probably exaggerates differences between layers. The slab's free faces can set its gap. The melt's height is fixed by an assumed volume for each oxide, which the added thickness mostly repeats.", "note": "This is one small glass. Its step scatters from glass to glass by 0.6 to 1.2 V, depending on the layer, so only the mean of many is a prediction. A state's shares are as the DFT code divides it among the atoms, and another division would give other shares.", "zero_of_the_shifts": "The blank only adds HfO₂ to HfO₂, which should shift nothing, yet its vacuum step lies 0.26 ± 0.05 V from that of the stack with no layer, for an unknown cause. So the zero of these shifts is unsure by about that much, and those from the blank were mostly more negative than the measured ones. This layer's mean shift is negative from the blank and positive from the stack with no layer, so the calculation doesn't show which way it moves a threshold.", "threshold_shift_of_all_cells_V": {"mean": -0.093, "standard_error": 0.061, "cells": 127, "mean_from_the_stack_with_no_layer": 0.165}, "r2SCAN": {"vacuum_step_hafnia_less_silica_eV": -0.824, "slab_gap_eV": 3.881, "highest_filled_state_shares": {"O": 0.93, "Si": 0.0, "Hf": 0.02, "Zr": 0.03, "Lu": 0.02}, "lowest_empty_state_shares": {"O": 0.27, "Si": 0.01, "Hf": 0.02, "Zr": 0.69, "Lu": 0.0}, "threshold_shift_V": -0.405, "largest_force_left_eV_per_angstrom": 0.095, "dopants": {"Lu": {"effective_coordination_number": 5.96, "oxygen_bond_angstrom": 2.218, "share_of_its_oxygens_on_Si": 0.23, "share_of_its_oxygens_on_Hf": 0.69}, "Zr": {"effective_coordination_number": 4.86, "oxygen_bond_angstrom": 2.058, "share_of_its_oxygens_on_Si": 0.38, "share_of_its_oxygens_on_Hf": 0.62}}, "Si_O_Si_bridges": 42, "oxygens_on_one_Si": 12, "O_O_bonds": 0}, "structure_from_the_learned_potentials": {"cell_angstrom": [10.5, 10.5, 29.0], "elements": "O Si O O Si Si O O O O O Si O Si O Si O O Si O O O O Si Si O Si O Si O Si O O O Si Si O O Si O O O Si O Si O Si Si Si O O O Si Si O O O Si O O O O O O O Si O O O O O O O O O Hf Hf O O O O O O O O Hf O O O O O O O Hf O O O O O O Hf Hf O O O O Hf O Hf Hf O O O Hf Hf O O O O Hf O O O Hf O Hf O O O Hf Hf Hf O Hf O Hf O Hf Hf Hf Hf O O Hf Zr O Zr O Zr Lu O O Zr Lu O Zr O O Zr O O O O O O O O", "tags": "10000011001001100010110110111100101010111001000100110000111000100000101021221112222212211222121221111221111112211112122111212222222222111122111111111111111111111111111", "positions_angstrom": [[8.287, 9.403, 9.648], [5.124, 1.172, 6.267], [5.323, 3.706, 8.605], [8.865, 1.651, 5.97], [7.66, 2.62, 6.488], [10.136, 1.412, 6.94], [6.226, 9.85, 11.439], [1.567, 9.836, 10.368], [8.237, 4.099, 6.236], [4.528, 6.225, 8.611], [6.02, 3.734, 15.044], [8.641, 9.618, 8.097], [7.549, 8.554, 5.245], [0.625, 0.556, 10.902], [1.239, 2.029, 10.394], [0.167, 6.698, 8.631], [8.772, 8.165, 7.394], [3.753, 8.69, 9.072], [2.946, 10.116, 9.485], [9.89, 0.076, 7.818], [8.189, 3.237, 12.799], [3.625, 0.834, 10.316], [0.75, 8.021, 7.834], [9.485, 6.994, 11.577], [8.824, 5.274, 16.312], [2.434, 0.303, 8.13], [7.19, 8.784, 10.648], [8.83, 5.564, 11.863], [4.029, 2.412, 10.68], [3.4, 3.781, 9.899], [5.025, 7.752, 8.655], [9.002, 6.321, 5.426], [5.692, 2.129, 10.383], [10.246, 2.674, 7.968], [9.542, 0.187, 13.498], [6.013, 2.256, 8.802], [9.434, 9.372, 14.493], [3.163, 4.462, 7.207], [10.292, 2.433, 9.637], [2.518, 3.035, 15.075], [6.28, 9.601, 14.046], [3.552, 1.296, 5.886], [1.809, 5.321, 6.905], [7.093, 8.809, 16.378], [9.44, 5.14, 6.454], [1.423, 5.681, 8.458], [2.34, 0.419, 6.521], [9.358, 4.029, 12.011], [8.935, 7.883, 5.786], [7.305, 10.165, 7.372], [9.086, 6.617, 15.348], [8.188, 0.315, 12.651], [4.047, 4.688, 8.599], [1.264, 8.144, 6.285], [5.156, 1.198, 7.904], [0.493, 4.634, 6.185], [6.187, 7.851, 9.795], [6.584, 0.152, 12.808], [9.694, 0.977, 10.183], [9.471, 5.82, 7.932], [0.996, 1.225, 6.115], [10.416, 8.448, 5.382], [9.024, 3.879, 15.528], [2.024, 6.709, 6.039], [6.22, 2.295, 5.776], [6.49, 9.203, 6.324], [7.465, 2.416, 8.093], [5.609, 8.139, 7.179], [10.197, 7.105, 10.121], [2.268, 9.375, 5.998], [9.57, 3.626, 10.424], [5.518, 10.246, 5.589], [4.577, 5.076, 23.705], [3.705, 3.797, 17.338], [7.061, 10.325, 21.938], [8.536, 3.325, 23.324], [7.353, 1.529, 18.353], [5.737, 8.613, 20.131], [8.371, 3.253, 19.099], [1.811, 3.322, 21.939], [4.579, 8.574, 23.702], [7.058, 3.326, 21.942], [9.783, 3.334, 21.737], [4.579, 1.575, 23.702], [0.047, 7.316, 12.759], [5.946, 5.076, 22.232], [4.536, 10.327, 21.745], [8.022, 10.443, 19.48], [3.42, 6.581, 16.73], [1.811, 6.822, 21.941], [2.137, 1.57, 23.752], [9.831, 1.577, 23.691], [8.107, 6.712, 19.46], [0.698, 5.072, 22.224], [1.179, 10.009, 17.955], [7.391, 8.576, 23.753], [2.136, 5.07, 23.754], [0.203, 3.925, 12.883], [3.483, 1.518, 18.816], [5.744, 1.58, 20.087], [2.747, 1.976, 16.867], [0.701, 8.571, 22.221], [4.532, 6.827, 21.746], [5.757, 5.026, 20.132], [6.131, 6.796, 14.616], [1.016, 5.33, 15.612], [10.034, 10.257, 19.492], [6.078, 3.299, 18.198], [7.235, 5.06, 18.696], [0.701, 1.571, 22.221], [7.392, 1.574, 23.752], [5.841, 10.436, 18.065], [5.757, 6.649, 18.155], [10.115, 6.92, 19.387], [4.5, 3.352, 19.368], [2.137, 8.573, 23.752], [4.362, 1.515, 15.695], [7.06, 6.825, 21.942], [1.814, 10.322, 21.936], [2.116, 5.167, 17.499], [1.122, 8.51, 15.716], [3.798, 2.665, 12.246], [9.83, 5.077, 23.698], [10.337, 3.29, 19.34], [9.831, 8.574, 23.693], [8.537, 6.823, 23.326], [4.531, 3.33, 21.747], [9.784, 6.826, 21.737], [7.389, 5.075, 23.755], [3.282, 3.321, 23.331], [8.537, 10.323, 23.322], [5.948, 1.574, 22.23], [9.787, 10.326, 21.737], [3.283, 10.321, 23.328], [0.448, 8.571, 20.188], [4.256, 3.042, 14.124], [1.26, 6.891, 18.132], [4.447, 6.831, 19.627], [3.283, 6.821, 23.331], [5.949, 8.575, 22.23], [4.55, 10.372, 19.624], [0.448, 1.548, 20.078], [0.408, 5.069, 20.046], [2.427, 8.465, 17.356], [7.549, 8.06, 14.682], [1.19, 1.124, 15.886], [5.131, 5.599, 15.827], [7.147, 1.328, 16.285], [10.341, 10.335, 16.422], [7.266, 8.539, 18.541], [3.418, 8.598, 19.167], [3.27, 5.189, 19.355], [7.561, 2.61, 14.582], [0.478, 3.153, 14.776], [8.144, 7.995, 11.756], [5.553, 10.402, 15.977], [4.0, 5.016, 14.379], [3.874, 9.484, 16.457], [0.496, 6.986, 14.677], [6.013, 1.518, 13.463], [1.155, 3.303, 17.755], [9.424, 8.649, 18.132], [0.314, 0.252, 12.489], [9.515, 1.398, 14.589], [9.498, 5.304, 17.782], [9.444, 1.057, 17.771], [7.244, 5.366, 16.672]]}, "structure_after_r2SCAN": {"cell_angstrom": [10.5, 10.5, 29.0], "elements": "O Si O O Si Si O O O O O Si O Si O Si O O Si O O O O Si Si O Si O Si O Si O O O Si Si O O Si O O O Si O Si O Si Si Si O O O Si Si O O O Si O O O O O O O Si O O O O O O O O O Hf Hf O O O O O O O O Hf O O O O O O O Hf O O O O O O Hf Hf O O O O Hf O Hf Hf O O O Hf Hf O O O O Hf O O O Hf O Hf O O O Hf Hf Hf O Hf O Hf O Hf Hf Hf Hf O O Hf Zr O Zr O Zr Lu O O Zr Lu O Zr O O Zr O O O O O O O O", "tags": "10000011001001100010110110111100101010111001000100110000111000100000101021221112222212211222121221111221111112211112122111212222222222111122111111111111111111111111111", "positions_angstrom": [[8.336, 9.397, 9.648], [5.124, 1.172, 6.267], [5.323, 3.706, 8.605], [8.865, 1.651, 5.97], [7.66, 2.62, 6.488], [10.136, 1.412, 6.94], [6.263, 9.915, 11.306], [1.57, 9.828, 10.317], [8.237, 4.099, 6.236], [4.528, 6.225, 8.611], [6.158, 3.706, 14.985], [8.641, 9.618, 8.097], [7.549, 8.554, 5.245], [0.678, 0.594, 10.817], [1.305, 2.05, 10.3], [0.167, 6.698, 8.631], [8.772, 8.165, 7.394], [3.753, 8.69, 9.072], [2.961, 10.112, 9.473], [9.89, 0.076, 7.818], [8.294, 3.209, 12.649], [3.645, 0.817, 10.31], [0.75, 8.021, 7.834], [9.49, 7.019, 11.535], [9.127, 5.285, 16.051], [2.434, 0.303, 8.13], [7.205, 8.787, 10.608], [8.837, 5.599, 11.845], [4.035, 2.402, 10.678], [3.412, 3.788, 9.904], [5.025, 7.752, 8.655], [9.002, 6.321, 5.426], [5.698, 2.131, 10.38], [10.246, 2.674, 7.968], [9.639, 0.242, 13.354], [6.013, 2.256, 8.802], [9.577, 9.426, 14.317], [3.163, 4.462, 7.207], [10.341, 2.481, 9.615], [2.69, 3.044, 15.099], [6.477, 9.557, 13.845], [3.552, 1.296, 5.886], [1.809, 5.321, 6.905], [7.329, 8.704, 16.094], [9.44, 5.14, 6.454], [1.423, 5.681, 8.458], [2.34, 0.419, 6.521], [9.447, 4.09, 11.959], [8.935, 7.883, 5.786], [7.305, 10.165, 7.372], [9.405, 6.598, 15.076], [8.306, 0.324, 12.464], [4.047, 4.688, 8.599], [1.264, 8.144, 6.285], [5.156, 1.198, 7.904], [0.493, 4.634, 6.185], [6.21, 7.839, 9.766], [6.704, 0.177, 12.67], [9.725, 1.038, 10.159], [9.471, 5.82, 7.932], [0.996, 1.225, 6.115], [10.416, 8.448, 5.382], [9.217, 3.847, 15.328], [2.024, 6.709, 6.039], [6.22, 2.295, 5.776], [6.49, 9.203, 6.324], [7.465, 2.416, 8.093], [5.609, 8.139, 7.179], [10.17, 7.144, 10.081], [2.268, 9.375, 5.998], [9.694, 3.727, 10.368], [5.518, 10.246, 5.589], [4.912, 4.991, 23.414], [3.871, 3.544, 17.274], [7.396, 10.24, 21.646], [8.871, 3.241, 23.033], [7.612, 1.466, 18.113], [6.057, 8.504, 19.838], [8.62, 3.193, 18.85], [2.146, 3.237, 21.647], [4.914, 8.489, 23.41], [7.393, 3.242, 21.65], [10.119, 3.249, 21.446], [4.914, 1.49, 23.41], [0.098, 7.374, 12.641], [6.281, 4.991, 21.94], [4.872, 10.242, 21.453], [8.332, 10.356, 19.212], [3.651, 6.437, 16.471], [2.146, 6.737, 21.649], [2.472, 1.485, 23.46], [10.166, 1.493, 23.399], [8.411, 6.702, 19.137], [1.033, 4.988, 21.932], [1.6, 10.082, 17.623], [7.726, 8.492, 23.461], [2.471, 4.985, 23.462], [0.3, 4.068, 12.828], [3.733, 1.357, 18.671], [6.086, 1.495, 19.788], [2.811, 1.739, 16.773], [1.036, 8.486, 21.93], [4.868, 6.743, 21.455], [6.072, 4.976, 19.851], [6.404, 6.739, 14.239], [1.16, 5.194, 15.473], [10.339, 10.211, 19.219], [6.362, 3.27, 17.906], [7.509, 5.015, 18.391], [1.036, 1.487, 21.929], [7.727, 1.49, 23.46], [6.108, 10.331, 17.801], [5.994, 6.54, 17.831], [10.427, 6.81, 19.133], [4.794, 3.251, 19.106], [2.472, 8.489, 23.461], [4.46, 1.362, 15.589], [7.395, 6.74, 21.651], [2.149, 10.238, 21.644], [2.413, 5.009, 17.265], [1.326, 8.369, 15.478], [3.802, 2.618, 12.244], [10.165, 4.993, 23.406], [10.567, 3.203, 19.11], [10.166, 8.489, 23.401], [8.872, 6.739, 23.034], [4.866, 3.246, 21.455], [10.119, 6.742, 21.445], [7.724, 4.99, 23.464], [3.617, 3.236, 23.039], [8.873, 10.239, 23.031], [6.284, 1.49, 21.939], [10.122, 10.241, 21.445], [3.619, 10.237, 23.037], [0.74, 8.5, 19.873], [4.381, 3.001, 14.099], [1.558, 6.775, 17.89], [4.74, 6.744, 19.35], [3.618, 6.736, 23.039], [6.284, 8.491, 21.938], [4.833, 10.259, 19.363], [0.758, 1.47, 19.803], [0.71, 4.984, 19.763], [2.673, 8.358, 17.098], [7.822, 8.008, 14.383], [1.372, 0.99, 15.511], [5.439, 5.653, 15.552], [7.349, 1.269, 16.066], [10.537, 10.209, 16.179], [7.579, 8.501, 18.228], [3.711, 8.514, 18.882], [3.559, 5.123, 19.125], [7.715, 2.618, 14.473], [0.664, 3.067, 14.651], [8.139, 8.008, 11.749], [5.75, 10.317, 15.738], [4.192, 4.986, 14.199], [4.188, 9.193, 16.13], [0.857, 6.815, 14.419], [6.133, 1.507, 13.377], [1.314, 3.167, 17.502], [9.788, 8.703, 17.736], [0.443, 0.354, 12.407], [9.599, 1.439, 14.433], [9.752, 5.254, 17.544], [9.714, 1.016, 17.518], [7.542, 5.424, 16.382]]}, "run_times": ["melt and quench of 2 cells with the learned potential PET-MAD, 64 runs (167 atoms): 2,313 to 8,141 s each on 4 vCPUs (AMD EPYC, Intel Xeon).", "r²SCAN relaxation, 128 runs (167 atoms): 123 to 738 s each on 16 vCPUs (AMD EPYC, Intel Xeon).", "HSE06 single point, 4 runs (167 atoms): 659 to 696 s each on 16 vCPUs (AMD EPYC)."]}